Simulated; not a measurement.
{"formula": "DyZnPO", "space_group": "R-3m", "property": "surface energy and band edges", "of": {"face": "(1 0 -1 4)", "termination": "ZnO, with P at 0.71 Å beneath it as cut"}, "method": {"name": "r²SCAN on a slab, with HSE06 for the band edges that are marked so", "program": "our DFT code", "known_error": "In our tests on ten faces, ionisation energies were on average 0.4 eV off in HSE06 and 0.8 in r²SCAN, and up to 1.1 and 1.7 too low (MgO), and seven faces' affinities 0.3 and 0.4 eV off on average, and up to 0.9 and 1.2; the surface energy is untested."}, "notes": ["The cut breaks 4.7 Dy–O (2.30 Å), 4.7 Dy–P (2.99 Å) and 4.7 Zn–P (2.36 Å) bonds per nm², besides 2.3 Zn–Zn (2.86 Å) contacts, for the two new faces together.", "The band edges leave out the 4f levels of Dy, which may really lie in the gap and set the ionisation energy or the affinity.", "The slab is bare and stoichiometric. A learned potential (PET-OMat) chose its cut and starting positions, from which r²SCAN relaxed it, with its middle held. A reconstruction may have been missed.", "The remaining notes are on the crystal's structure and ground state.", "Dy is calculated as trivalent, with its 4f electrons held in the core, so their moment and levels are left out. Its PAW file is pslibrary's, regenerated with an added f projector that was set by agreement with VASP.", "The gap in r²SCAN is typically 20 to 30% too narrow, by our tests."], "caution": "The crystal's structure or ground state is in some doubt; see the notes after the results.", "values": {"surface_energy_J_per_m2": 0.7, "ionisation_energy_eV": 4.28, "electron_affinity_eV": 2.76, "ionisation_energy_hse06_eV": 4.51, "electron_affinity_hse06_eV": 2.54, "gap_at_face_eV": 1.52, "tensile_surface_stress_averaged_over_directions_N_per_m": 0.8, "outer_atoms_move_out_from_slab_middle_A": {"O": -0.27, "Zn": -0.34}}, "structure": {"cell": {"a": 3.869, "c": 30.236}, "sites": [["Dy", "6c", 0, 0, 0.1203], ["Zn", "6c", 0, 0, 0.3037], ["P", "6c", 0, 0, 0.3879], ["O", "6c", 0, 0, 0.1945]], "relaxed_in": "r²SCAN", "starting_structure": "a calculated one from the Materials Project", "slab": {"atoms": 48, "thickness_A": 18.4, "surface_cell": {"a": 3.87, "b": 11.02, "gamma": 90.0}}}, "ground_state": {"method": "r²SCAN", "program": "our DFT code", "energy_above_hull_meV_per_atom": 0, "magnetic_order_without_4f_moments": "none"}, "notes_on_the_results": {"notes": ["The remaining notes are on the crystal's structure and ground state.", "Learned potentials relaxed some other structures of this formula and put them higher, and DFT didn't calculate them, so one may still be lower."]}, "run_times": {"this_property": ["The learned potential PET-OMat, first guess at the structure, which DFT may not use (8 atoms): 15 s on 4 vCPUs (AMD EPYC).", "The learned potential PET-OMat, screening and relaxations of candidate slabs, 3 runs (at most 128 atoms): from 55 s (1 face) to 96 s (13 faces) on 16 vCPUs, summing to 3.9 min.", "Our DFT code, r²SCAN relaxation in a fixed cell (16 atoms, 25 k-points, cell with vacuum, 4 steps): 11 s on 4 vCPUs (AMD EPYC 9R45).", "Our DFT code, r²SCAN relaxation in a fixed cell, 5 runs (cell with vacuum): from 10 s (24 atoms, 25 k-points, 2 steps) to 51 s (48 atoms, 18 k-points, 6 steps) on 16 vCPUs (AMD EPYC), summing to 2.1 min.", "Our DFT code, r²SCAN single point, 9 runs: from 6 s (8 atoms, 108 k-points) to 47 s (32 atoms, 12 k-points, cell with vacuum) on 4 vCPUs, summing to 3.1 min.", "Our DFT code, r²SCAN single point, 3 runs (cell with vacuum): from 18 s (48 atoms, 12 k-points) to 40 s (48 atoms, 24 k-points) on 16 vCPUs (AMD EPYC), summing to 82 s.", "Our DFT code, r²SCAN single point with band energies, 3 runs (cell with vacuum): from 14 s (24 atoms, 36 k-points, bands at 16 k-points) to 78 s (48 atoms, 24 k-points, bands at 24 k-points) on 16 vCPUs (AMD EPYC), summing to 2.2 min.", "Our DFT code, r²SCAN single point with band energies, 2 runs (8 atoms, bands at 1 k-point): 6 s (100 k-points) and 7 s (64 k-points) on 4 vCPUs (AMD EPYC).", "Our DFT code, HSE06 single point with band energies (8 atoms, 100 k-points, bands at 2 k-points): 51 s on 16 vCPUs (AMD EPYC).", "Our DFT code, HSE06 single point, 3 runs (cell with vacuum): from 43 s (16 atoms, 16 k-points) to 37 min (32 atoms, 10 k-points) on 16 vCPUs (AMD EPYC), summing to 57 min.", "Together these used 18 vCPU-hours.", "These runs were for 3 cuts of its faces together."]}}